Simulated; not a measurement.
{"series": "Guests at the coincidence interface of Ru(0001) with TiN(001)", "what_changes": "the guest", "about": "These values are gathered from the members' own records, and the series may have further members that aren't given here. A pair of members is compared in the methods that have both. The methods disagree on it if two put it in opposite orders, each by more than any stated margin, and it's otherwise too close to tell if one is within that margin. Signs are counted likewise. A percentage is null where the mean size is within the margin. Agreement between methods doesn't show that they're right.", "quantities": [{"quantity": "segregation energy, in eV: the guest's lowest form at the interface less its lowest in the bulk, so negative where it's bound", "methods_and_checks": [{"for": ["H", "B", "C", "N", "O", "F", "Al", "Si", "P", "S", "Ti", "Ni", "Cu", "Zn", "Mo", "Ta", "W"], "about": "r²SCAN relaxations, from a learned potential's search, with the other methods as single points on those structures, scaled to their own lattices. They're at 0 K, with one guest in a small periodic cell. In our tests on 6 cases at interfaces, twice the area moved the lowest segregation energy by 0.04 eV on average (8% of the mean size, and at most 0.11 eV), and the change in the work of separation by 0.07 eV on average (8% of the mean size, and at most 0.18 eV). Harder searches on other potentials found a form over 0.05 eV lower, in the bulk or at the interface, in none of 20 random cases, and on the faces in 4 of 20. None of those tests had a compound wire or SiO2. Too few measurements could be compared to pass or fail our segregation energies at interfaces. Against the only one, a loosely measured enthalpy at Al's interface with Al₂O₃, r²SCAN bound the guest too weakly, by 57% of the measured size."}, {"for": ["Mn", "Co"], "about": "r²SCAN relaxations, from a learned potential's search, with the other methods as single points on those structures, scaled to their own lattices. They're at 0 K, with one guest in a small periodic cell. In our tests on 6 cases at interfaces, twice the area moved the lowest segregation energy by 0.04 eV on average (8% of the mean size, and at most 0.11 eV), and the change in the work of separation by 0.07 eV on average (8% of the mean size, and at most 0.18 eV). Harder searches on other potentials found a form over 0.05 eV lower, in the bulk or at the interface, in none of 20 random cases, and on the faces in 4 of 20. None of those tests had a compound wire or SiO2. Too few measurements could be compared to pass or fail our segregation energies at interfaces. Against the only one, a loosely measured enthalpy at Al's interface with Al₂O₃, r²SCAN bound the guest too weakly, by 57% of the measured size."}], "members": [{"member": "H", "r²SCAN": -0.14, "PBEsol": -0.14, "RPBE": -0.13}, {"member": "B", "r²SCAN": -1.57, "PBEsol": -1.59, "RPBE": -1.49}, {"member": "C", "r²SCAN": -1.04, "PBEsol": -1.09, "RPBE": -1.0}, {"member": "N", "note": "In PBEsol, at the interface, there's no value. Another form or spin state lies over 0.05 eV below r²SCAN's lowest there, in that method.", "r²SCAN": -1.27, "RPBE": -1.22}, {"member": "O", "r²SCAN": -2.33, "PBEsol": -2.26, "RPBE": -2.22}, {"member": "F", "r²SCAN": -3.63, "PBEsol": -3.58, "RPBE": -3.46}, {"member": "Al"}, {"member": "Si", "r²SCAN": -1.22, "PBEsol": -1.26, "RPBE": -1.17}, {"member": "P", "r²SCAN": -2.04, "PBEsol": -2.02, "RPBE": -1.92}, {"member": "S", "r²SCAN": -2.49, "PBEsol": -2.45, "RPBE": -2.28}, {"member": "Ti", "r²SCAN": -0.72, "PBEsol": -0.8, "RPBE": -0.72}, {"member": "Mn", "r²SCAN": -0.51, "RPBE": -0.38}, {"member": "Co", "r²SCAN": -0.95, "PBEsol": -1.01, "RPBE": -0.88}, {"member": "Ni", "r²SCAN": -1.22, "PBEsol": -1.26, "RPBE": -1.09}, {"member": "Cu", "r²SCAN": -1.31, "PBEsol": -1.39, "RPBE": -1.21}, {"member": "Zn"}, {"member": "Mo", "r²SCAN": -0.33, "PBEsol": -0.32, "RPBE": -0.3}, {"member": "Ta", "r²SCAN": -0.63, "PBEsol": -0.74, "RPBE": -0.64}, {"member": "W", "r²SCAN": -0.38, "PBEsol": -0.38, "RPBE": -0.35}]}, {"quantity": "change in the ideal work of separation, in eV for each guest, when the interface is parted into two free faces, with the guest on the face of the wire", "methods_and_checks": [{"for": ["H", "B", "C", "N", "O", "F", "Al", "Si", "P", "S", "Ti", "Ni", "Cu", "Zn", "Mo", "Ta", "W"], "about": "r²SCAN relaxations, from a learned potential's search, with the other methods as single points on those structures, scaled to their own lattices. They're at 0 K, with one guest in a small periodic cell. In our tests on 6 cases at interfaces, twice the area moved the lowest segregation energy by 0.04 eV on average (8% of the mean size, and at most 0.11 eV), and the change in the work of separation by 0.07 eV on average (8% of the mean size, and at most 0.18 eV). Harder searches on other potentials found a form over 0.05 eV lower, in the bulk or at the interface, in none of 20 random cases, and on the faces in 4 of 20. None of those tests had a compound wire or SiO2. This sort missed its lab check, of the sign of a guest's effect on adhesion. With the guest in the lowest form that counted on either face, r²SCAN (in some cases r²SCAN+rVV10) had the right sign in 12 of 13 cases where it lowers a measured adhesion, and in 6 of 11 where it raises one (3 of 11 before we found values on oxides' faces unsound, and stopped counting them). With the guest kept on the wire's face those were 9 of 13 and 9 of 11. Most of the measurements are loose, and a bare face can be far more reactive than a real one."}, {"for": ["Mn", "Co"], "about": "r²SCAN relaxations, from a learned potential's search, with the other methods as single points on those structures, scaled to their own lattices. They're at 0 K, with one guest in a small periodic cell. In our tests on 6 cases at interfaces, twice the area moved the lowest segregation energy by 0.04 eV on average (8% of the mean size, and at most 0.11 eV), and the change in the work of separation by 0.07 eV on average (8% of the mean size, and at most 0.18 eV). Harder searches on other potentials found a form over 0.05 eV lower, in the bulk or at the interface, in none of 20 random cases, and on the faces in 4 of 20. None of those tests had a compound wire or SiO2. This sort missed its lab check, of the sign of a guest's effect on adhesion. With the guest in the lowest form that counted on either face, r²SCAN (in some cases r²SCAN+rVV10) had the right sign in 12 of 13 cases where it lowers a measured adhesion, and in 6 of 11 where it raises one (3 of 11 before we found values on oxides' faces unsound, and stopped counting them). With the guest kept on the wire's face those were 9 of 13 and 9 of 11. Most of the measurements are loose, and a bare face can be far more reactive than a real one."}], "members": [{"member": "H", "r²SCAN": -0.82, "PBEsol": -0.77, "RPBE": -0.76}, {"member": "B", "r²SCAN": 0.35, "PBEsol": 0.43, "RPBE": 0.51}, {"member": "C", "r²SCAN": -0.74, "PBEsol": -0.53, "RPBE": -0.59}, {"member": "N", "note": "In PBEsol, at the interface, there's no value. Another form or spin state lies over 0.05 eV below r²SCAN's lowest there, in that method.", "r²SCAN": -1.92, "RPBE": -1.87}, {"member": "O", "r²SCAN": -2.01, "PBEsol": -2.23, "RPBE": -2.06}, {"member": "F", "r²SCAN": -1.42, "PBEsol": -1.7, "RPBE": -1.5}, {"member": "Al", "r²SCAN": -0.46, "PBEsol": -0.49, "RPBE": -0.33}, {"member": "Si", "r²SCAN": -0.02, "PBEsol": 0.01, "RPBE": 0.05}, {"member": "P", "PBEsol": -0.42}, {"member": "S", "r²SCAN": -2.36, "PBEsol": -2.17, "RPBE": -2.3}, {"member": "Ti", "r²SCAN": 0.13, "PBEsol": 0.17, "RPBE": 0.2}, {"member": "Mn", "r²SCAN": -0.17, "RPBE": 0.03}, {"member": "Co", "r²SCAN": 0.5, "PBEsol": 0.83}, {"member": "Ni", "r²SCAN": 0.75, "PBEsol": 0.77, "RPBE": 0.62}, {"member": "Cu", "note": "In r²SCAN, on the faces, the final single point has forces of up to 0.30 eV/Å, so the form may lie somewhat lower.", "r²SCAN": 0.37, "PBEsol": 0.43, "RPBE": 0.29}, {"member": "Zn", "r²SCAN": -0.24, "PBEsol": -0.17, "RPBE": -0.27}, {"member": "Mo", "r²SCAN": -0.1, "PBEsol": -0.07, "RPBE": -0.09}, {"member": "Ta", "r²SCAN": 0.09, "PBEsol": 0.26, "RPBE": 0.17}, {"member": "W", "r²SCAN": -0.08, "PBEsol": -0.04, "RPBE": -0.06}]}, {"quantity": "change in the ideal work of separation, in eV for each guest, when the interface is parted into two free faces, with the guest on the face of the other material", "methods_and_checks": [{"for": ["H", "B", "C", "N", "O", "F", "Al", "Si", "P", "S", "Ti", "Ni", "Cu", "Zn", "Mo", "Ta", "W"], "about": "r²SCAN relaxations, from a learned potential's search, with the other methods as single points on those structures, scaled to their own lattices. They're at 0 K, with one guest in a small periodic cell. In our tests on 6 cases at interfaces, twice the area moved the lowest segregation energy by 0.04 eV on average (8% of the mean size, and at most 0.11 eV), and the change in the work of separation by 0.07 eV on average (8% of the mean size, and at most 0.18 eV). Harder searches on other potentials found a form over 0.05 eV lower, in the bulk or at the interface, in none of 20 random cases, and on the faces in 4 of 20. None of those tests had a compound wire or SiO2. This sort missed its lab check, of the sign of a guest's effect on adhesion. With the guest in the lowest form that counted on either face, r²SCAN (in some cases r²SCAN+rVV10) had the right sign in 12 of 13 cases where it lowers a measured adhesion, and in 6 of 11 where it raises one (3 of 11 before we found values on oxides' faces unsound, and stopped counting them). With the guest kept on the wire's face those were 9 of 13 and 9 of 11. Most of the measurements are loose, and a bare face can be far more reactive than a real one."}, {"for": ["Mn", "Co"], "about": "r²SCAN relaxations, from a learned potential's search, with the other methods as single points on those structures, scaled to their own lattices. They're at 0 K, with one guest in a small periodic cell. In our tests on 6 cases at interfaces, twice the area moved the lowest segregation energy by 0.04 eV on average (8% of the mean size, and at most 0.11 eV), and the change in the work of separation by 0.07 eV on average (8% of the mean size, and at most 0.18 eV). Harder searches on other potentials found a form over 0.05 eV lower, in the bulk or at the interface, in none of 20 random cases, and on the faces in 4 of 20. None of those tests had a compound wire or SiO2. This sort missed its lab check, of the sign of a guest's effect on adhesion. With the guest in the lowest form that counted on either face, r²SCAN (in some cases r²SCAN+rVV10) had the right sign in 12 of 13 cases where it lowers a measured adhesion, and in 6 of 11 where it raises one (3 of 11 before we found values on oxides' faces unsound, and stopped counting them). With the guest kept on the wire's face those were 9 of 13 and 9 of 11. Most of the measurements are loose, and a bare face can be far more reactive than a real one."}], "members": [{"member": "H", "r²SCAN": 0.07, "PBEsol": 0.44, "RPBE": 0.16}, {"member": "B", "r²SCAN": 2.11, "PBEsol": 2.26, "RPBE": 2.17}, {"member": "C", "r²SCAN": 1.57, "PBEsol": 1.82, "RPBE": 1.61}, {"member": "N", "note": "In PBEsol, at the interface, there's no value. Another form or spin state lies over 0.05 eV below r²SCAN's lowest there, in that method.", "r²SCAN": 0.3, "RPBE": 0.17}, {"member": "O", "r²SCAN": -2.0, "PBEsol": -1.73, "RPBE": -2.18}, {"member": "F", "r²SCAN": -2.69, "PBEsol": -2.76, "RPBE": -2.78}, {"member": "Al", "r²SCAN": 2.26, "PBEsol": 2.24, "RPBE": 2.24}, {"member": "Si", "r²SCAN": 2.37, "PBEsol": 2.55, "RPBE": 2.35}, {"member": "P", "r²SCAN": 1.54, "PBEsol": 1.81, "RPBE": 1.53}, {"member": "S", "r²SCAN": -0.38, "PBEsol": 0.37, "RPBE": -0.43}, {"member": "Ti", "r²SCAN": 3.8, "PBEsol": 3.72, "RPBE": 3.56}, {"member": "Mn", "r²SCAN": 2.33, "RPBE": 2.5}, {"member": "Co", "r²SCAN": 2.84, "PBEsol": 3.62, "RPBE": 3.05}, {"member": "Ni", "r²SCAN": 2.84, "PBEsol": 2.96, "RPBE": 2.52}, {"member": "Cu", "note": "In r²SCAN, on the faces, the final single point has forces of up to 0.30 eV/Å, so the form may lie somewhat lower.", "r²SCAN": 2.5, "PBEsol": 2.59, "RPBE": 2.15}, {"member": "Zn", "r²SCAN": 1.79, "PBEsol": 1.88, "RPBE": 1.34}, {"member": "Mo", "r²SCAN": 4.5, "PBEsol": 4.72, "RPBE": 4.34}, {"member": "Ta", "r²SCAN": 5.21, "PBEsol": 5.17, "RPBE": 4.86}, {"member": "W", "r²SCAN": 5.64, "PBEsol": 5.86, "RPBE": 5.45}], "agreement": {"margin": 0.05, "RPBE against r²SCAN": {"on_each_member's_sign": {"agree": 19, "disagree": 0}, "on_each_pair's_order": {"agree": 160, "disagree": 5, "too_close_to_tell": 6}, "mean_difference": -0.105, "mean_absolute_difference_as_percent_of_the_mean_size": 6.7, "mean_absolute_difference_in_changes_between_members_as_percent_of_their_mean_size": 8.7}, "PBEsol against r²SCAN": {"on_each_member's_sign": {"agree": 16, "disagree": 1}, "on_each_pair's_order": {"agree": 132, "disagree": 0, "too_close_to_tell": 4}, "mean_difference": 0.209, "mean_absolute_difference_as_percent_of_the_mean_size": 9.0, "mean_absolute_difference_in_changes_between_members_as_percent_of_their_mean_size": 10.2}}}]}